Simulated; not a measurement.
{"formula": "Cu2CdSnS4", "space_group": "Pmn2_1", "property": "point defect", "of": {"defect": "N on S's site", "site": ["S", "4b", 0.257, 0.1477, 0.3573]}, "method": {"name": "HSE06 supercell at one k-point, with the atoms held where r²SCAN left them after a search in PBEsol, and corrected for its size", "program": "VASP 6.6.1, with our DFT code for the band gap and the permittivities, our DFT code for the step to the valence-band top, and pydefect 0.10.1 for the correction", "known_error": "Only two deep acceptors' levels were checked, which were 0.06 and 0.13 eV deeper than measured. Any check of this hybrid's levels against measurement, here or in the notes, used r²SCAN's step from the supercell's highest filled level to the valence-band top. None was repeated with the hybrid's own step, which is used here. That step is calculated in our DFT code, and is taken to be the same in VASP."}, "notes": ["Charges from +1 to −1 were calculated, in a supercell of 64 atoms whose images lie 12.2 Å apart. There, at one mean-value k-point, away from Γ, VASP relaxed twelve defect structures with PBEsol, and then, with r²SCAN, the best at each charge that the defect held. A relaxation stops, often at its first step in the second functional, once it is predicted to gain under 4 meV more in the first or 8 meV in the second, and that gain is counted. One that runs out of steps may have up to 50 meV left. The size correction (after Kumagai and Oba) uses a static permittivity of 10.8 to 11.8 by axis, from our DFT code's perturbation theory with r²SCAN. That functional gives this crystal a direct gap of only 0.33 eV, so the permittivity is a rough one, from a coarse k-mesh that avoids the points of high symmetry. Of three sites it is on the one that is lowest at a charge of −1, by 0.04 and 0.08 eV in PBEsol. Its other charges were started only there, and on another site its levels may differ.", "Only the nearest neighbours are listed, so longer bonds may be left out.", "The remaining notes are on the crystal's structure and ground state.", "r²SCAN puts Cu's and Ag's filled d levels too high, so such a compound's gap is typically 0.6 to 1.1 eV too narrow, and can close."], "caution": "Some of these results are doubtful; see the notes after them.", "structure": {"cell": {"a": 7.853, "b": 6.719, "c": 6.43}, "sites": [["Cu", "4b", 0.2504, 0.1677, 0], ["Cd", "2a", 0, 0.3335, 0.5015], ["Sn", "2a", 0, 0.6737, 0.9994], ["S", "2a", 0, 0.3235, 0.8981], ["S", "2a", 0, 0.6951, 0.3787], ["S", "4b", 0.257, 0.1477, 0.3573]], "relaxed_in": "r²SCAN", "starting_structure": "a guess, made by putting other elements into a known structure and scaling its cell"}, "values": {"host_band_gap_eV": 1.13, "stable_charges": [0, -1], "transition_levels": [{"charges": "0/-1", "above_valence_band_eV": null, "below_conduction_band_eV": null}]}, "ground_state": {"method": "r²SCAN", "program": "our DFT code", "energy_above_hull_meV_per_atom": 9, "magnetic_order": "none"}, "notes_on_the_results": {"notes": ["VASP then ran HSE06 on two of the defect's structures and on the perfect cell, with the atoms held. Those are the states that were stable in r²SCAN or might become so, and the hybrid hasn't tested any other charge. The valence-band top is the perfect cell's highest level, moved by HSE06's own step from its k-point to the true top, and the gap of 1.1 eV is HSE06's by our DFT code. These values leave out spin–orbit coupling, which narrows the ground state's gap by 0.02 eV. The step from the perfect cell's highest filled level to the valence-band top is 0.16 eV, by two HSE06 runs in our DFT code on r²SCAN's structures: the perfect supercell at its one k-point, and the crystal's own cell on a k-mesh. Having only one k-point shifts that level, usually downwards through the exact exchange, and counting the step from it cancels that error.", "A carrier that is widely spread in r²SCAN isn't shown to be localised in the hybrid. In so small a cell its exchange with itself and the size correction then make its level too deep, so that isn't settled. In our tests such acceptors came out 0.15 to 0.35 eV deeper than measured.", "As the Fermi level rises through the gap, the defect's charge goes from 0 to −1. (0/−1) isn't settled, and came out 0.33 eV above the valence-band top and 0.80 eV below the conduction-band bottom. No positive state was found to be stable in the gap.", "Counting from the valence-band top, the study from r²SCAN's energies, in the same gap, has (0/−1) at 0.09 eV.", "At a charge of −1, it has 2 Cu at 1.97 Å, 1 Sn at 2.02 Å and 1 Cd at 2.20 Å, where S had 2 Cu at 2.31 Å, 1 Sn at 2.43 Å and 1 Cd at 2.55 Å. At a charge of 0, with one unpaired electron and 71% of the atoms' spin on two Cu and one N, it has 2 Cu at 1.96 Å, 1 Sn at 2.04 Å and 1 Cd at 2.21 Å, where S had 2 Cu at 2.31 Å, 1 Sn at 2.43 Å and 1 Cd at 2.55 Å.", "Another form of this crystal is 3 meV per atom lower, so this one may be unstable to a distortion that this supercell can't hold."]}, "run_times": {"this_property": ["Our DFT code, r²SCAN single point (16 atoms, 36 k-points): 21 s on 4 vCPUs (Intel Xeon).", "Our DFT code, HSE06 single point with band energies (16 atoms, 54 k-points, bands at 1 k-point): 5.2 min on 16 vCPUs (Intel Xeon).", "Our DFT code, r²SCAN single point with band energies (16 atoms, 64 k-points, bands at 4 k-points): 25 s on 4 vCPUs (Intel Xeon).", "Our DFT code, r²SCAN DFPT permittivity and Born charges with their ground state (16 atoms, 36 k-points): 6.5 min on 16 vCPUs (Intel Xeon).", "Our DFT code, r²SCAN DFPT Γ-point phonons with their ground state (16 atoms, 36 k-points): 57 min on 16 vCPUs (Intel Xeon).", "pydefect, finite-size charge corrections, 12 runs: 2 to 3 s each on 4 vCPUs, summing to 25 s.", "Our DFT code, HSE06 single point of the perfect supercell for the step to the valence-band top (64 atoms, 1 k-point): 35 s on 16 vCPUs (Intel Xeon).", "Our DFT code, HSE06 single point with band edges for the step to the valence-band top (16 atoms, 64 k-points): 74 s on 16 vCPUs (Intel Xeon).", "Its runs, timed or not, include those on the perfect crystal, and the semilocal search for the defect's structures."]}}